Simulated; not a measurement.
{"formula": "YZrTe3", "space_group": "P2_1/m", "property": "Bader charges", "method": {"name": "r²SCAN+rVV10, with Bader's analysis of the density", "program": "our DFT code", "known_error": "In our tests on over 100 crystals, our DFT code's and VASP's mean charges of an element differed by 0.01 e in the median, and by about 0.3 e at most, in perchlorates, where our DFT code's match a calculation with all the electrons."}, "notes": ["Sites are numbered by element in the order of the structure's list, and are given only where an element's atoms differ by 0.05 e or more.", "A range is over the atoms of one site, which the magnetic order or its distortion makes unlike.", "A Bader charge is not an oxidation state: in a salt it's usually smaller, and in an alloy it also counts how the atoms share the space.", "Our own script averages the atoms' charges, and gives any maximum of the density on a bond between two like atoms of a non-metal or metalloid to those atoms.", "Electrons between the atoms, as in an electride, count as an atom's unless the density has a maximum there.", "The values leave out spin–orbit coupling.", "The remaining notes are on the crystal's structure and ground state.", "r²SCAN+rVV10 can give a metal moments that are too large, or that the real one lacks, and can choose the wrong order."], "caution": "The crystal's structure or ground state is in some doubt; see the notes after the results.", "structure": {"cell": {"a": 8.353, "b": 4.148, "c": 8.667, "beta": 99.33}, "sites": [["Y", "2e", 0.1091, 0.25, 0.2836], ["Zr", "2e", 0.6285, 0.25, 0.1379], ["Te", "2e", 0.128, 0.25, 0.9076], ["Te", "2e", 0.5975, 0.25, 0.7971], ["Te", "2e", 0.7996, 0.25, 0.4557]], "relaxed_in": "r²SCAN+rVV10", "starting_structure": "a calculated one from the Alexandria database"}, "values": {"mean_charges_e": {"Y": 1.82, "Zr": 1.57, "Te": -1.13}, "charges_of_unlike_sites_e": {"Zr": {"from": 1.54, "to": 1.6}}, "mean_basin_volumes_Å3": {"Y": 16.5, "Zr": 16.2, "Te": 38.5}}, "ground_state": {"method": "r²SCAN+rVV10", "program": "our DFT code", "energy_above_hull_meV_per_atom": 95, "magnetic_order": "antiferromagnetic", "kind_of_order_is_decided_in_this_method": false}, "notes_on_the_results": {"notes": ["The remaining notes are on the crystal's structure and ground state.", "The magnetic order is undecided, since the lowest states are too close to rank with confidence.", "In its magnetic order, a distortion strains the crystal by up to 0.4% and shifts atoms by up to 0.10 Å, which is averaged out in the structure that is given.", "The ground state's bands, in r²SCAN+rVV10, touch or overlap only slightly, and that functional can close a real gap."]}, "run_times": {"this_property": ["Our DFT code, r²SCAN+rVV10 single point with Bader charges (40 atoms, 72 k-points, spin-polarised): 22 min on 16 vCPUs (Intel Xeon)."]}}